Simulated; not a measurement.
{"material": "amorphous Al₀.₇Ti₀.₃O₁.₆₅ on monolayer WS₂", "family": "amorphous insulators on monolayer channels", "design": {"channel": "WS2", "host": "Al", "guest": "Ti", "share": 0.3, "nitrogen": 0}, "what": "one cell of amorphous Al₀.₇Ti₀.₃O₁.₆₅", "formula": "Al30Ti13O71", "method": "Quenched from the melt with the learned potential PET-MAD, which also gave the vibrations, and relaxed with its cell in r²SCAN (our DFT code). The gap with vibrations is from one snapshot, so its difference from the gap at rest is noisy. A gap is at Γ. It passes over one filled level for every 20 anions, and up to as many empty ones that are spread over fewer than ten atoms. The optical permittivity is from r²SCAN in VASP.", "check_against_measurements": {"summary": "This method failed its check, against 20 barriers for holes by photoemission on MoS₂ and WS₂ of one or more layers. A change of insulator was 1.31 eV off (root mean square), where 0.5 was allowed and predicting no change gives 1.28. The values were 1.0 eV off, and the worst, one each of TiO₂ and ZnO, 2.5 eV. Three changes of channel on silica were 0.95 eV off, against 0.57. Six conduction edges by internal photoemission were from 0.4 eV too low to 1.4 eV too high. These figures are from before hydrogen was tethered to the anions in the melt. The channel's gap, which the barrier for electrons subtracts, is unchecked, as are the density, the permittivity and the bonds.", "properties": {}}, "caveats": ["By our own rule, a cell is partly crystallised if its cations' strongest Bragg peak is over half a perfect crystal's. Glassy ones have 0.15 to 0.4 of it, and some lie between.", "The hybrid's gaps of these glasses can miss those of real films by about 2 eV either way. Silica's is 9.9 eV against a measured 8.9 (Afanas'ev and Stesmans, 2000)."], "quench_ps": 13.8, "partly_crystallised": false, "density_g_cm3": 2.961, "optical_permittivity_zz": 3.196, "gap_ev": {"r2scan": 3.428, "hse06": 4.747, "dielectric_dependent_pbe0": 6.173, "dielectric_dependent_pbe0_with_vibrations": 5.803}, "cations": {"Al": {"anions_around": 4.433, "median_bond_angstrom": 1.801}, "Ti": {"anions_around": 5.231, "median_bond_angstrom": 1.923}}, "largest_force_left_ev_angstrom": 0.049, "structure_from_learned_potential": {"lattice_angstrom": [[11.292, 0.0, 0.0], [0.0, 11.292, 0.0], [0.0, 0.0, 11.292]], "sites_fractional": [["O", 0.8084, 0.3976, 0.6986], ["O", 0.3915, 0.0314, 0.7171], ["O", 0.5412, 0.9273, 0.3334], ["O", 0.2297, 0.4526, 0.6596], ["Al", 0.7091, 0.8349, 0.0794], ["Al", 0.2754, 0.0284, 0.456], ["Al", 0.6855, 0.1526, 0.6663], ["Al", 0.409, 0.0326, 0.8713], ["O", 0.9452, 0.2438, 0.8357], ["O", 0.8474, 0.4036, 0.9954], ["O", 0.5216, 0.0965, 0.1615], ["Al", 0.6037, 0.7915, 0.325], ["O", 0.9615, 0.1446, 0.4147], ["O", 0.5135, 0.3649, 0.022], ["O", 0.05, 0.4791, 0.831], ["Ti", 0.8036, 0.5834, 0.0056], ["Al", 0.5185, 0.822, 0.858], ["O", 0.9325, 0.3673, 0.224], ["O", 0.8698, 0.1409, 0.1244], ["Al", 0.9896, 0.0447, 0.0822], ["O", 0.0506, 0.6602, 0.6577], ["Al", 0.8463, 0.2968, 0.1141], ["O", 0.7346, 0.792, 0.2308], ["Al", 0.5126, 0.5184, 0.9514], ["O", 0.1379, 0.2594, 0.2989], ["O", 0.7154, 0.9868, 0.0512], ["Al", 0.2017, 0.1843, 0.9653], ["O", 0.894, 0.4034, 0.4278], ["O", 0.0823, 0.1659, 0.0554], ["O", 0.5361, 0.5643, 0.6636], ["O", 0.5155, 0.703, 0.2316], ["O", 0.5631, 0.8067, 0.0239], ["O", 0.3574, 0.6799, 0.623], ["Al", 0.0116, 0.0093, 0.3551], ["O", 0.259, 0.7241, 0.0484], ["O", 0.7002, 0.2752, 0.1717], ["O", 0.7605, 0.2096, 0.5418], ["O", 0.3102, 0.0742, 0.3109], ["O", 0.4378, 0.5735, 0.0846], ["Al", 0.1045, 0.6658, 0.3738], ["Ti", 0.9116, 0.7837, 0.2508], ["Al", 0.6543, 0.1328, 0.4413], ["O", 0.3779, 0.9299, 0.5092], ["Ti", 0.2021, 0.406, 0.5034], ["O", 0.3847, 0.4726, 0.8489], ["O", 0.6867, 0.1971, 0.9405], ["O", 0.6003, 0.2756, 0.7153], ["O", 0.1704, 0.7573, 0.4787], ["Al", 0.4509, 0.3367, 0.3615], ["O", 0.9282, 0.888, 0.1227], ["Ti", 0.2208, 0.4493, 0.8165], ["Al", 0.0757, 0.1404, 0.5388], ["Ti", 0.5697, 0.285, 0.8849], ["O", 0.6192, 0.4493, 0.8503], ["O", 0.2375, 0.1289, 0.5782], ["O", 0.0994, 0.7578, 0.2431], ["O", 0.2434, 0.6493, 0.8149], ["Al", 0.5584, 0.5523, 0.1931], ["Al", 0.6222, 0.5386, 0.4237], ["O", 0.3418, 0.354, 0.4669], ["Ti", 0.4449, 0.2326, 0.1022], ["Al", 0.4839, 0.9613, 0.6142], ["O", 0.549, 0.23, 0.401], ["Al", 0.6989, 0.0456, 0.9077], ["O", 0.7162, 0.544, 0.2973], ["O", 0.0423, 0.0799, 0.6855], ["O", 0.3699, 0.8746, 0.9035], ["Ti", 0.7023, 0.1161, 0.1761], ["O", 0.9456, 0.6432, 0.3586], ["O", 0.038, 0.7423, 0.8873], ["O", 0.2387, 0.0709, 0.8658], ["Al", 0.9339, 0.0938, 0.7981], ["Al", 0.6384, 0.4411, 0.694], ["O", 0.6064, 0.0515, 0.5745], ["O", 0.8548, 0.5776, 0.8469], ["Al", 0.3995, 0.5996, 0.7564], ["O", 0.9169, 0.8877, 0.3621], ["O", 0.9375, 0.9963, 0.9223], ["O", 0.0754, 0.299, 0.5209], ["O", 0.2099, 0.3117, 0.884], ["Al", 0.9563, 0.8442, 0.9713], ["Al", 0.8049, 0.359, 0.5441], ["Ti", 0.9044, 0.3937, 0.8387], ["Al", 0.1898, 0.8442, 0.1488], ["Al", 0.1918, 0.1484, 0.2115], ["Al", 0.5106, 0.7027, 0.592], ["O", 0.4475, 0.1767, 0.9208], ["O", 0.5676, 0.9765, 0.8601], ["O", 0.8087, 0.7612, 0.9813], ["Ti", 0.874, 0.5117, 0.2899], ["Al", 0.9967, 0.6246, 0.796], ["O", 0.6749, 0.4475, 0.5342], ["O", 0.3933, 0.3129, 0.2211], ["Al", 0.432, 0.9935, 0.2498], ["O", 0.595, 0.6947, 0.4578], ["O", 0.1216, 0.9993, 0.4614], ["O", 0.1928, 0.8692, 0.7259], ["O", 0.7307, 0.0727, 0.3217], ["O", 0.5362, 0.8261, 0.6861], ["Al", 0.0013, 0.2922, 0.3629], ["Ti", 0.4264, 0.7403, 0.0913], ["O", 0.0917, 0.0161, 0.2181], ["O", 0.2957, 0.1585, 0.0888], ["O", 0.3458, 0.8767, 0.1782], ["Ti", 0.1913, 0.7304, 0.629], ["O", 0.6528, 0.5611, 0.0585], ["O", 0.49, 0.6673, 0.8696], ["Ti", 0.2138, 0.7886, 0.9041], ["Ti", 0.2188, 0.0309, 0.7108], ["O", 0.5116, 0.4815, 0.3305], ["O", 0.7772, 0.0724, 0.7674], ["O", 0.1234, 0.8951, 0.0143], ["O", 0.1565, 0.524, 0.4053], ["O", 0.89, 0.6002, 0.1413]]}, "structure_after_r2scan": {"lattice_angstrom": [[11.05, -0.068, 0.037], [-0.068, 11.373, 0.366], [0.037, 0.366, 11.47]], "sites_fractional": [["O", 0.8015, 0.4174, 0.6943], ["O", 0.4116, 0.0342, 0.7199], ["O", 0.5318, 0.9107, 0.333], ["O", 0.2346, 0.4629, 0.6578], ["Al", 0.7141, 0.8337, 0.0845], ["Al", 0.2747, 0.0245, 0.4626], ["Al", 0.6879, 0.1583, 0.6634], ["Al", 0.4278, 0.0198, 0.8727], ["O", 0.9398, 0.2622, 0.8208], ["O", 0.8539, 0.4056, 0.9991], ["O", 0.5071, 0.0921, 0.1603], ["Al", 0.5991, 0.7806, 0.3206], ["O", 0.9568, 0.1576, 0.4334], ["O", 0.5001, 0.3506, 0.0207], ["O", 0.0493, 0.4846, 0.832], ["Ti", 0.8137, 0.5818, 0.0094], ["Al", 0.5359, 0.8128, 0.8536], ["O", 0.9152, 0.3652, 0.2418], ["O", 0.8657, 0.1555, 0.1239], ["Al", 0.9839, 0.0602, 0.1004], ["O", 0.0527, 0.6723, 0.6583], ["Al", 0.8358, 0.3072, 0.125], ["O", 0.7393, 0.7934, 0.2369], ["Al", 0.5127, 0.5071, 0.9516], ["O", 0.1382, 0.28, 0.3144], ["O", 0.7098, 0.9863, 0.0618], ["Al", 0.1904, 0.162, 0.9464], ["O", 0.9011, 0.4215, 0.438], ["O", 0.0422, 0.1147, 0.9643], ["O", 0.5333, 0.5634, 0.6718], ["O", 0.5207, 0.6952, 0.2215], ["O", 0.5784, 0.7915, 0.0154], ["O", 0.3583, 0.6845, 0.6247], ["Al", 0.0088, 0.0367, 0.3614], ["O", 0.2632, 0.711, 0.0433], ["O", 0.6844, 0.2735, 0.1662], ["O", 0.7545, 0.2279, 0.536], ["O", 0.3071, 0.0608, 0.314], ["O", 0.4434, 0.5647, 0.0819], ["Al", 0.1038, 0.6743, 0.3769], ["Ti", 0.9163, 0.8048, 0.2594], ["Al", 0.659, 0.1425, 0.4399], ["O", 0.3753, 0.9282, 0.5265], ["Ti", 0.2041, 0.4138, 0.5073], ["O", 0.375, 0.4711, 0.8561], ["O", 0.6952, 0.1854, 0.94], ["O", 0.5975, 0.2721, 0.7213], ["O", 0.1731, 0.7663, 0.4727], ["Al", 0.4386, 0.3259, 0.3544], ["O", 0.9369, 0.9064, 0.1234], ["Ti", 0.2152, 0.4375, 0.8114], ["Al", 0.0793, 0.1459, 0.5515], ["Ti", 0.576, 0.2714, 0.8877], ["O", 0.6187, 0.4376, 0.8538], ["O", 0.2487, 0.1293, 0.5749], ["O", 0.1026, 0.7663, 0.243], ["O", 0.2419, 0.6531, 0.8138], ["Al", 0.566, 0.5475, 0.1881], ["Al", 0.6055, 0.5299, 0.4168], ["O", 0.3443, 0.3609, 0.4678], ["Ti", 0.4252, 0.2229, 0.0948], ["Al", 0.4946, 0.9601, 0.6167], ["O", 0.5379, 0.2208, 0.3966], ["Al", 0.7293, 0.0328, 0.9039], ["O", 0.7104, 0.5467, 0.2966], ["O", 0.0606, 0.0884, 0.7039], ["O", 0.3849, 0.8613, 0.9025], ["Ti", 0.6923, 0.1148, 0.1727], ["O", 0.9408, 0.6574, 0.3583], ["O", 0.0383, 0.7473, 0.8852], ["O", 0.2588, 0.0537, 0.8689], ["Al", 0.949, 0.1038, 0.8186], ["Al", 0.6323, 0.4399, 0.6963], ["O", 0.6165, 0.0543, 0.5732], ["O", 0.8532, 0.5888, 0.85], ["Al", 0.3958, 0.6009, 0.7612], ["O", 0.9214, 0.9074, 0.3611], ["O", 0.8873, 0.9703, 0.9003], ["O", 0.0793, 0.3041, 0.5336], ["O", 0.204, 0.2898, 0.8581], ["Al", 0.9612, 0.8487, 0.9745], ["Al", 0.8001, 0.3748, 0.5471], ["Ti", 0.895, 0.4027, 0.8377], ["Al", 0.2011, 0.8217, 0.1332], ["Al", 0.216, 0.1803, 0.2378], ["Al", 0.5152, 0.7008, 0.5922], ["O", 0.4518, 0.1585, 0.9336], ["O", 0.5895, 0.9663, 0.8564], ["O", 0.8225, 0.7561, 0.0054], ["Ti", 0.8736, 0.5206, 0.2927], ["Al", 0.0002, 0.633, 0.7976], ["O", 0.6585, 0.4461, 0.5334], ["O", 0.3636, 0.2795, 0.2289], ["Al", 0.4246, 0.9795, 0.2481], ["O", 0.5833, 0.6822, 0.4525], ["O", 0.1161, 0.0096, 0.4698], ["O", 0.2016, 0.8719, 0.7266], ["O", 0.7245, 0.0772, 0.3207], ["O", 0.5479, 0.8205, 0.6828], ["Al", 0.9975, 0.3044, 0.3771], ["Ti", 0.4321, 0.7302, 0.0784], ["O", 0.0796, 0.0728, 0.2231], ["O", 0.2576, 0.1733, 0.0833], ["O", 0.3505, 0.8701, 0.1647], ["Ti", 0.1957, 0.7429, 0.6235], ["O", 0.6601, 0.5452, 0.0573], ["O", 0.4952, 0.6594, 0.8697], ["Ti", 0.2152, 0.7857, 0.8939], ["Ti", 0.2356, 0.0327, 0.7122], ["O", 0.5058, 0.4674, 0.3164], ["O", 0.7901, 0.0969, 0.7609], ["O", 0.1271, 0.8833, 0.0088], ["O", 0.1552, 0.533, 0.4066], ["O", 0.9038, 0.583, 0.1432]]}, "run_times": ["r²SCAN and HSE06 on the channel in our DFT code, 2 runs (3 to 12 atoms): 22 to 28 s each on 16 vCPUs (AMD EPYC, Intel Xeon).", "melt, quench and vibrations of the glass with PET-MAD, 6 runs (114 atoms): 2,612 to 3,048 s each on 4 vCPUs (AMD EPYC).", "r²SCAN relaxation of the glass in our DFT code, 6 runs (114 atoms): 104 to 600 s each on 16 vCPUs (AMD EPYC, Intel Xeon).", "levels of the glass in our DFT code, once with HSE06 and twice with dielectric-dependent PBE0, 6 runs (114 atoms): 201 to 953 s each on 16 vCPUs (AMD EPYC).", "melt and quench of the film with PET-MAD, 16 runs (142 atoms): 2,264 to 2,552 s each on 4 vCPUs (AMD EPYC).", "relaxation of the sheet on the film with PET-MAD and D3, 16 runs (178 atoms): 269 to 775 s each on 4 vCPUs (AMD EPYC, Intel Xeon).", "r²SCAN+rVV10 relaxation of the stack in our DFT code, 16 runs (178 atoms): 60 to 148 s each on 16 vCPUs (AMD EPYC, Intel Xeon)."]}